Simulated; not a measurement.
{"formula": "CrMnGa", "space_group": "I4mm", "property": "orbital make-up of the electronic states", "method": {"name": "r²SCAN, with Löwdin's projections of the states", "program": "our DFT code", "known_error": "In our tests on 61 crystals, our DFT code and VASP agreed within 0.05 eV on a centre and 1 point on a share nine times in ten, but another choice of orbitals often changes a share by 10 to 60% of itself, and typically moves a centre by 0.1 eV, or by 0.3 for an early metal's d and 0.7 for a metal's p."}, "notes": ["Our DFT code projects the states on free atoms' orbitals, made orthogonal by Löwdin's method, and our own script averages over energy, so counts and shares are approximate.", "A shell's centre is the mean energy of the middle 80% of its filled states, over all its element's atoms, and its marks are the means around their 10% and 90% points. Its count includes its share of the bonds, so a formally empty shell has one too.", "Energies are from the Fermi level, and states are counted down to −12 eV, or −17 for Cr 3d, Ga 4s and Ga 4p. A shell may have gaps between its marks, so its centre is a mean and needn't be a level. Weight in a distant band can pull a mark far out, and the centre too.", "Densities of states are of both spins, and are converged to about 5%, except beside narrow peaks and in dips. Those at the Fermi level are averaged over about 0.1 eV, so beside a steep edge they take in its tail.", "The rest of the states lies in shells that aren't named, such as most elements' outer s, or in no orbital, as between the atoms. Most metals' empty p shells aren't projected on, so their neighbours' counts and shares take in part of that weight.", "The remaining notes are on the crystal's structure and ground state.", "r²SCAN puts the magnetic metals Cr, Fe and Co too low in energy beside many of their compounds, so one that has been made can seem unstable, most of all where that element is among its competing phases.", "r²SCAN can give a metal moments that are too large, or that the real one lacks, and can choose the wrong order.", "r²SCAN's large moments on Cr or Mn made several metals' volumes over 5% too large in our tests."], "structure": {"cell": {"a": 3.14, "c": 8.69}, "sites": [["Cr", "2a", 0, 0, 0], ["Mn", "2a", 0, 0, 0.3407], ["Ga", "2a", 0, 0, 0.6731]], "relaxed_in": "r²SCAN", "starting_structure": "a calculated one from the Alexandria database"}, "values": {"filled_shells": {"Cr 3d": {"electrons_per_atom": 5.1, "centre_eV": -2.4, "lower_mark_eV": -4.4, "upper_mark_eV": -0.8}, "Mn 3d": {"electrons_per_atom": 5.6, "centre_eV": -3.25, "lower_mark_eV": -4.6, "upper_mark_eV": -1.5}, "Ga 4s": {"electrons_per_atom": 1.2, "centre_eV": -7.38, "lower_mark_eV": -9.7, "upper_mark_eV": -2.8}, "Ga 4p": {"electrons_per_atom": 2.6, "centre_eV": -3.7, "lower_mark_eV": -7.4, "upper_mark_eV": -1.1}}, "states_at_the_fermi_level_per_eV_per_atom": 0.55, "mean_states_per_eV_per_atom_in_ranges_from_the_fermi_level": {"−1.5 to 0 eV": 0.47, "−0.3 to 0 eV": 0.55, "0 to 0.3 eV": 0.56, "0 to 1.5 eV": 0.94}, "shares_at_the_fermi_level_percent": {"Cr 3d": 42, "Mn 3d": 27, "Ga 4p": 16, "Ga 4s": 3, "the rest": 11}, "states_at_the_fermi_level_per_eV_per_atom_of_its_element": {"Cr 3d": 0.7, "Mn 3d": 0.45, "Ga 4s": 0.055, "Ga 4p": 0.27}}, "ground_state": {"method": "r²SCAN", "program": "our DFT code", "energy_above_hull_meV_per_atom": 45, "magnetic_order": "antiferromagnetic"}, "notes_on_the_results": {"notes": ["Within 1.5 eV of the Fermi level the density of states, per eV and atom and averaged over about 0.1 eV, is highest (1.75) at +1.15 eV. Within 1.5 eV of the Fermi level it is lowest (0.26) at +0.50 eV."]}, "run_times": {"this_property": ["Our DFT code, r²SCAN single point with density of states (6 atoms, 484 k-points, 3,528-point k-mesh for the density of states, spin-polarised): 21 s on 16 vCPUs (AMD EPYC)."]}}